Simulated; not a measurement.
{"formula": "CuFeV2O7", "space_group": "C2", "property": "lattice thermal conductivity", "of": {"temperature_K": 300}, "method": {"name": "the phonons' Boltzmann equation with three-phonon, four-phonon and isotope scattering but none by spins, and wave-like tunnelling between branches, on forces from r²SCAN+U", "program": "The DFT code, phono3py 4.13 and FourPhonon 1.3, with our own scripts for the force constants", "known_error": "Our test against measurement left out runs that failed such a check."}, "notes": ["The crystal is taken as perfectly ordered, and any mixing of its elements on one kind of site, as in a solid solution, would usually lower the conductivity, and greatly if their masses differ widely.", "The forces are those of the antiferromagnetic state that was calculated, at 0 K. Heat that the spins carry is left out, and so is their scattering of phonons. That scattering would lower the lattice's part, above all where the spins are disordered. In our test at 300 K, MnF₂, MnO and MnTe, and NiO and Fe₂O₃ with a U, came out at 0.7 to 1.4 times their measured conductivities, but Cr₂O₃ at 3.4 times.", "An element's sites are numbered in the order in which the structure lists them.", "Wavevectors q are in the reciprocal axes of the conventional cell.", "The remaining notes are on the crystal's structure and ground state.", "r²SCAN binds monovalent Cu in oxides too weakly against divalent Cu and the metal, by about 0.1 eV for each Cu atom in our test against measurement. So it makes Cu₂O unstable against CuO and Cu, though the real one is stable.", "In our tests on oxides, the gap in r²SCAN with a U missed measured ones by 0.5 eV on average, and was about as often too wide as too narrow.", "r²SCAN+U can choose the wrong magnetic order, or give one to a crystal that really has none."], "caution": "Some of these results are doubtful; see the notes after them.", "structure": {"cell": {"a": 6.806, "b": 8.171, "c": 4.951, "beta": 105.97}, "sites": [["Cu", "2a", 0, 0, 0], ["Fe", "2a", 0, 0.3726, 0], ["V", "4c", 0.2161, 0.7196, 0.4058], ["O", "2b", 0, 0.7921, 0.5], ["O", "4c", 0.0966, 0.1917, 0.2797], ["O", "4c", 0.158, 0.5353, 0.2584], ["O", "4c", 0.2493, 0.8609, 0.1612]], "relaxed_in": "r²SCAN+U (U = 2.5 eV on Fe and 1 eV on V)", "starting_structure": "a calculated one from the Open Quantum Materials Database"}, "values": {"conductivity_W_per_m_K": null}, "ground_state": {"method": "r²SCAN+U", "program": "dft", "energy_above_hull_meV_per_atom": 12, "magnetic_order": "antiferromagnetic"}, "notes_on_the_results": {"notes": ["The conductivity isn't settled, since the fitted force constants miss the cubic forces by 30.6%, where the limit is 25%. That is a failure of the fit, which in a magnet or a metal can come of the electrons changing their state as the atoms move.", "The solution itself came to 1.80 W/(m K), as a mean over directions. That and the figures below may be far off, and count as no values. The force constants were fitted to the forces in 70 randomly displaced supercells, with Born charges found by perturbation theory with PBEsol+U, on the crystal as relaxed in that, with a U of 3.5 eV on Fe and 2.4 eV on V.", "By direction, the solution came to 1.77 W/(m K) along a, 1.56 along b and 2.07 along c.", "The heat capacity is 2.61 MJ/(m³ K). In displacements as large as classical thermal motion's, the cubic forces are 18% of the harmonic ones. The strongest bonds set that figure, which says little of a loosely held atom. Over all the modes, most of which carry little heat, the phonons' widths are on average 6.3% of their frequencies. Four-phonon collisions make 19% of the scattering of those that carry the heat.", "Half of the heat is carried by phonons below 64 cm⁻¹, and nine tenths below 285, in a spectrum that reaches 916 and whose widest gap runs from 545 to 668. Half is carried by free paths of over 4.9 nm, in modes that hold 1.1% of the heat capacity. Half is carried by phonons that are faster than 2.6 km/s, and half by those that live longer than 1.7 ps. These medians follow whichever modes still carry the heat, so more scattering can raise them.", "By frequency, in steps of 50 cm⁻¹ from zero, the shares of the heat are 42, 26, 11, 5, 4, 2, 4 and 1%, with 4% above 400. By branch, counted from the lowest at each wavevector, the first 6 carry 19, 29, 13, 9, 3 and 3%, and the other 27 together 24%.", "These are the 8 modes with the largest shares of the heat on this mesh of 630 wavevectors, each with its number of equivalent wavevectors, its frequency, speed and lifetime, and their joint share: branch 1 at q = (0, 0, 1/9), ×2, 24 cm⁻¹, 3.5 km/s, 23 ps, 4.2%; branch 2 at q = (1/7, 0, −1/9), ×2, 30 cm⁻¹, 3.3 km/s, 26 ps, 4.1%; branch 2 at q = (1/7, 1/5, 0), ×4, 35 cm⁻¹, 3.1 km/s, 12 ps, 2.8%; branch 2 at q = (0, 0, 1/9), ×2, 30 cm⁻¹, 3.4 km/s, 16 ps, 2.8%; branch 1 at q = (0, 1/5, 1/9), ×4, 29 cm⁻¹, 2.8 km/s, 13 ps, 2.6%; branch 2 at q = (0, 1/5, 0), ×2, 29 cm⁻¹, 3.5 km/s, 12 ps, 2.3%; branch 3 at q = (1/7, 0, 0), ×2, 43 cm⁻¹, 6.3 km/s, 4.2 ps, 2.2%; branch 2 at q = (1/7, 0, 0), ×2, 26 cm⁻¹, 3.5 km/s, 13 ps, 2.0%. The modes nearest Γ also stand for the longer waves that the mesh misses, so their shares, and those of the lowest frequencies, depend on the mesh. The four-phonon rates are sampled at random, so the lifetime and share of a mode that is scattered mostly that way can be far off.", "It would be 19% higher without four-phonon scattering, the same with one isotope of each element, and 1% lower by relaxation times, which treat every collision as resisting the flow. Tunnelling between modes gives 30% of it, or 0.55 W/(m K), which is left out of the shares of the heat above. Our own correction for the longest sound waves, which phono3py's mesh samples poorly, gives 10% of the conductivity. In grains of 100 nm, whose walls scatter every phonon, it is 1.61 W/(m K), or 89% as much. That includes 0.55 W/(m K) of tunnelling, which was calculated again with the walls' scattering added to the modes' widths. Of the heat in those grains, tunnelling aside, half is carried below 76 cm⁻¹ and nine tenths below 306, and the lowest three branches carry 55%. With tunnelling, the conductivity within such a grain is 1.62 W/(m K) along a, 1.42 along b and 1.78 along c. Tunnelling isn't calculated again for the mean values without four-phonon scattering and with one isotope of each element, but is held at 0.55 W/(m K).", "By the fitted force constants, the lowest optical mode at Γ is 57 cm⁻¹, with 60% of its kinetic energy on Cu, 27% on O (13% on O3) and 13% on V; and the lowest mode of the waves that double the cell, at q = (1, 0, 1/2), is 55 cm⁻¹, with 93% of its kinetic energy on Cu. A mode can be low because its atoms are heavy, so these shares needn't show which atom is held most loosely.", "At 300 K its phonons are strongly damped. Heat then also shifts their frequencies, which is left out, and can change the value by a third or more.", "A separate calculation of its harmonic spectrum, by frozen waves, found no imaginary mode at its own wavevectors."]}, "run_times": {"this_property": ["Drawing of randomly displaced supercells: 2 s on 4 vCPUs (AMD EPYC).", "r²SCAN+U single point, 74 runs (spin-polarised): from 30 s (88 atoms, 6 k-points) to 11 min (110 atoms, 9 k-points) on 16 vCPUs, summing to 3.4 h.", "PBEsol+U single point, 4 runs (22 atoms, spin-polarised): from 14 s (24 k-points, light settings) to 35 s (36 k-points) on 4 vCPUs (Intel Xeon), summing to 94 s.", "PBEsol+U single point, 2 runs (22 atoms, spin-polarised): 15 s (144 k-points) and 29 s (192 k-points) on 16 vCPUs.", "PBEsol+U search for the lowest filling of the orbitals, 2 runs (22 atoms, 12 k-points, spin-polarised, light settings): 24 to 28 s each on 4 vCPUs (Intel Xeon).", "PBEsol+U relaxation, 2 runs (22 atoms, spin-polarised): 25 s (75 k-points, 2 steps) and 55 s (72 k-points, 10 steps) on 16 vCPUs (Intel Xeon).", "PBEsol+U single point with band energies, 2 runs (22 atoms, 144 k-points, spin-polarised): 22 s (bands at 17 k-points) and 39 s (bands at 163 k-points) on 16 vCPUs.", "PBEsol+U DFPT permittivity and Born charges with their ground state (22 atoms, 144 k-points, further k-points of its own for the field's response, spin-polarised): 3.5 min on 16 vCPUs (Intel Xeon).", "phono3py and FourPhonon, phonon Boltzmann transport with three-phonon scattering and randomly sampled four-phonon processes, after a fit of force constants to given forces (11 atoms, 630 three-phonon q-points): 5.3 min on 16 vCPUs (AMD EPYC).", "Together these used 59 vCPU-hours."]}}